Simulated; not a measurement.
{"formula": "Sc9ZrAl2", "space_group": "P4/mmm", "property": "electric field gradients and quadrupole couplings", "method": {"name": "r²SCAN", "program": "dft", "known_error": "In our tests on 74 crystals, none a known magnet or with a U, 83 quadrupole couplings lay typically 10% from the measured ones, but small ones can be far off, and in four salts with nearly degenerate d orbitals Fe's Mössbauer splittings were mostly 1.6 to 3 times too large."}, "notes": ["The gradients are for atoms at rest. Vzz is the tensor's principal value of largest size. A coupling is the size of eQVzz/h, for the isotope's tabulated quadrupole moment Q (Stone, IAEA, INDC(NDS)-0833, 2021). A site's number counts its element's sites in the structure's order.", "The gradients are those of the magnetic state, whose order, uneven filling of the orbitals or slight distortion can give a site a gradient or an asymmetry that the structure's symmetry forbids. Where it makes a site's atoms differ, the largest is given. An NQR line leaves out the hyperfine field of that order, which would split it.", "The remaining notes are on the crystal's structure and ground state.", "r²SCAN can give a metal moments that are too large, or that the real one lacks, and can choose the wrong order."], "caution": "Some of these results are doubtful; see the notes after them.", "values": {"sites": {"Sc1": {"Vzz_1e21_V_per_m2": 1.78, "asymmetry": 0.0, "isotope": "45Sc", "quadrupole_coupling_size_MHz": 9.46, "highest_NQR_line_MHz": 2.03}, "Sc2": {"Vzz_1e21_V_per_m2": 0.38, "asymmetry": 0.57, "isotope": "45Sc", "quadrupole_coupling_size_MHz": 2.04, "highest_NQR_line_MHz": 0.422}, "Sc3": {"Vzz_1e21_V_per_m2": -1.12, "asymmetry": 0.0, "isotope": "45Sc", "quadrupole_coupling_size_MHz": 5.98, "highest_NQR_line_MHz": 1.28}, "Sc4": {"Vzz_1e21_V_per_m2": -0.62, "asymmetry": 0.68, "isotope": "45Sc", "quadrupole_coupling_size_MHz": 3.31, "highest_NQR_line_MHz": 0.675}, "Zr": {"Vzz_1e21_V_per_m2": 2.35, "asymmetry": 0.0, "isotope": "91Zr", "quadrupole_coupling_size_MHz": 10.0, "highest_NQR_line_MHz": 3.0}, "Al": {"Vzz_1e21_V_per_m2": 0.55, "asymmetry": 0.0, "Vzz_axis": "along c", "isotope": "27Al", "quadrupole_coupling_size_MHz": 1.96, "highest_NQR_line_MHz": 0.588}}}, "structure": {"cell": {"a": 4.496, "c": 13.483}, "sites": [["Sc", "1a", 0, 0, 0], ["Sc", "2e", 0, 0.5, 0.5], ["Sc", "2g", 0, 0, 0.3396], ["Sc", "4i", 0, 0.5, 0.1717], ["Zr", "1c", 0.5, 0.5, 0], ["Al", "2h", 0.5, 0.5, 0.3368]], "relaxed_in": "r²SCAN", "starting_structure": "a calculated one from the Alexandria database"}, "ground_state": {"method": "r²SCAN", "program": "dft", "energy_above_hull_meV_per_atom": 58, "magnetic_order": "antiferromagnetic"}, "notes_on_the_results": {"notes": ["By Löwdin's projections, Al's p orbital along the axis of Vzz holds 0.95 electrons, and the two across it 0.99 each on average. These counts move charge from anions to cations, so they compare only between sites with like neighbours, and to about 0.03 electron. In our tests an imbalance of under 0.2 electron followed the gradient poorly.", "At Sc1, Sc2, Sc3, Sc4 and Zr, a coarser mesh of k-points may change the gradient by up to a quarter, or by 0.04 × 10²¹ V/m² where it is small."]}, "run_times": {"this_property": ["r²SCAN single point with electric field gradients, 2 runs (12 atoms, spin-polarised): 59 s (324 k-points) and 1.9 min (726 k-points) on 16 vCPUs (AMD EPYC).", "r²SCAN single point (12 atoms, 324 k-points, spin-polarised): 67 s on 16 vCPUs (AMD EPYC).", "Together these used 63 vCPU-minutes."]}}